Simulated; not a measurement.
{"formula": "Ba5GeSi2", "space_group": "I4/mcm", "property": "orbital make-up of the electronic states", "method": {"name": "r²SCAN, with Löwdin's projections of the states", "program": "our DFT code", "known_error": "In our tests on 61 crystals, our DFT code and VASP agreed within 0.05 eV on a centre and 1 point on a share nine times in ten, but another choice of orbitals often changes a share by 10 to 60% of itself, and typically moves a centre by 0.1 eV, or by 0.3 for an early metal's d and 0.7 for a metal's p."}, "notes": ["Our DFT code projects the states on free atoms' orbitals, made orthogonal by Löwdin's method, and our own script averages over energy, so counts and shares are approximate.", "A shell's centre is the mean energy of the middle 80% of its filled states, over all its element's atoms, and its marks are the means around their 10% and 90% points. Its count includes its share of the bonds, so a formally empty shell has one too.", "Energies are from the Fermi level, and states are counted down to −17 eV. A shell may have gaps between its marks, so its centre is a mean and needn't be a level. Weight in a distant band can pull a mark far out, and the centre too.", "Densities of states are of both spins, and are converged to about 5%, except beside narrow peaks and in dips. Those at the Fermi level are averaged over about 0.1 eV, so beside a steep edge they take in its tail.", "The rest of the states lies in shells that aren't named, such as most elements' outer s, or in no orbital, as between the atoms. Most metals' empty p shells aren't projected on, so their neighbours' counts and shares take in part of that weight.", "The empty d shell of Ba is projected on for the shares, and not for the counts.", "The d shell of Ba is wide enough to take in part of the neighbours' states, so its weight at the Fermi level can be too high.", "These states are calculated without spin–orbit coupling, which would split Ba 5p."], "values": {"filled_shells": {"Ba 5p": {"electrons_per_atom": 6.0, "centre_eV": -14.24, "lower_mark_eV": -14.8, "upper_mark_eV": -13.9}, "Ge 4s": {"electrons_per_atom": 1.8, "centre_eV": -7.28, "lower_mark_eV": -7.3, "upper_mark_eV": -7.2}, "Ge 4p": {"electrons_per_atom": 4.2, "centre_eV": -1.07, "lower_mark_eV": -1.8, "upper_mark_eV": -0.6}, "Si 3p": {"electrons_per_atom": 4.0, "centre_eV": -1.58, "lower_mark_eV": -4.5, "upper_mark_eV": -0.5}}, "states_at_the_fermi_level_per_eV_per_atom": 0.35, "mean_states_per_eV_per_atom_in_ranges_from_the_fermi_level": {"−1.5 to 0 eV": 0.81, "−0.3 to 0 eV": 0.21, "0 to 0.3 eV": 0.57, "0 to 1.5 eV": 0.94}, "shares_at_the_fermi_level_percent": {"Ba 5d": 57, "Si 3p": 18, "Ge 4p": 4, "the rest": 20}, "states_at_the_fermi_level_per_eV_per_atom_of_its_element": {"Ba 5d": 0.32, "Ge 4s": 0.006, "Ge 4p": 0.1, "Si 3p": 0.26}}, "structure": {"cell": {"a": 8.529, "c": 16.587}, "sites": [["Ba", "4c", 0, 0, 0], ["Ba", "16l", 0.1837, 0.6837, 0.1409], ["Ge", "4a", 0, 0, 0.25], ["Si", "8h", 0.3987, 0.8987, 0]], "relaxed_in": "r²SCAN", "starting_structure": "a calculated one from the Alexandria database"}, "ground_state": {"method": "r²SCAN", "program": "our DFT code", "energy_above_hull_meV_per_atom": 19, "magnetic_order": "none"}, "notes_on_the_results": {"notes": ["Within 1.5 eV of the Fermi level the density of states, per eV and atom and averaged over about 0.1 eV, is highest (1.51) at +1.05 eV. Within 1.5 eV of the Fermi level it is lowest (0.21) at −0.15 eV."]}, "run_times": {"this_property": ["Our DFT code, r²SCAN single point with density of states, 2 runs (16 atoms, 5×5×5 k-mesh, 9×9×9 k-mesh for the density of states): 39 to 47 s each on 16 vCPUs (AMD EPYC).", "Of these, the runs added for the analysis of the shells (methods run: r²SCAN) used 10 vCPU-minutes.", "Of these, the runs added for the analysis of the Fermi level (methods run: r²SCAN) used 13 vCPU-minutes.", "A calculation may also rest on runs that weren't added for it."]}}